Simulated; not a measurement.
{"material": "amorphous Sn₆₅Zn₂₂W₁₃ oxide", "nominal_atomic_percent": {"O": 65.64, "Sn": 22.34, "W": 4.47, "Zn": 7.56}, "how_its_cells_were_made": "The learned potential PET-MAD-S 1.6 cooled 6 melts of about 100 atoms (starting temperature 3400 to 3700 K) at 74 to 80 K/ps, with its pressure corrected to DFT's, to 45% of their starting temperature, and then to 300 K in a few ps. VASP, in r²SCAN+rVV10 without spin, then relaxed each glass's atoms and volume at 0 K. Springs kept the hot anions from pairing. So fast a quench leaves more disorder than a real glass has, and the composition may really crystallise or unmix.", "cell": "Number 4 of 6. One cell's values scatter about the glass's.", "atoms_in_the_cell": {"O": 66, "Sn": 22, "W": 5, "Zn": 7}, "structure": {"method": "A learned potential's quench, last relaxed in r²SCAN+rVV10 by our DFT code.", "cubic_cell_side_angstrom": 10.86, "positions_angstrom": {"O": [[8.24, 8.67, 9.24], [3.74, 7.13, 0.56], [2.23, 2.32, 9.94], [5.35, 0.77, 4.67], [1.62, 5.41, 10.75], [8.96, 10.44, 0.16], [1.99, 2.31, 1.59], [9.11, 5.94, 6.94], [0.59, 8.97, 3.48], [2.74, 0.33, 5.02], [8.77, 5.22, 3.99], [3.03, 0.86, 7.91], [6.8, 7.31, 1.04], [3.92, 10.64, 10.42], [10.69, 8.26, 10.71], [7.5, 9.97, 6.43], [2.12, 8.28, 9.18], [3.37, 0.26, 2.32], [10.81, 3.17, 9.22], [1.99, 3.22, 7.48], [4.62, 9.49, 7.31], [5.8, 8.64, 9.8], [3.24, 5.06, 6.28], [4.86, 2.22, 6.66], [8.05, 3.31, 8.3], [5.34, 1.81, 1.56], [0.79, 5.86, 5.04], [6.88, 3.44, 3.35], [9.64, 10.56, 4.74], [9.12, 2.28, 2.9], [1.01, 10.81, 9.6], [5.41, 4.67, 0.32], [10.57, 1.87, 0.47], [5.06, 4.31, 8.26], [6.25, 10.3, 1.01], [6.69, 7.21, 7.09], [9.23, 7.72, 5.19], [0.86, 7.0, 1.8], [9.55, 0.76, 8.55], [5.38, 5.76, 3.02], [7.3, 2.19, 10.67], [0.8, 10.28, 1.29], [9.9, 5.75, 9.52], [3.1, 7.04, 3.14], [4.47, 7.23, 5.49], [7.38, 10.62, 3.37], [10.55, 8.29, 8.07], [4.93, 8.99, 3.16], [4.97, 2.42, 9.76], [7.04, 5.72, 9.43], [1.37, 8.7, 5.96], [6.59, 0.23, 8.72], [7.67, 2.12, 5.81], [0.92, 5.91, 7.58], [6.85, 7.62, 4.27], [7.95, 4.47, 1.21], [9.13, 8.63, 2.12], [1.83, 3.37, 4.57], [4.33, 6.79, 8.81], [10.59, 4.32, 1.86], [0.78, 1.06, 3.69], [4.3, 3.06, 3.78], [10.7, 3.64, 6.42], [0.65, 0.18, 6.91], [6.22, 4.91, 5.77], [3.16, 4.64, 1.9]], "Sn": [[6.54, 9.16, 7.95], [5.42, 0.1, 2.76], [5.31, 3.79, 2.12], [9.75, 4.34, 8.03], [0.01, 7.26, 6.28], [0.86, 3.49, 0.25], [2.66, 1.8, 3.49], [6.58, 3.78, 9.64], [3.74, 2.77, 8.3], [10.02, 9.8, 9.4], [5.57, 6.64, 10.44], [4.93, 5.95, 7.11], [7.76, 6.21, 5.46], [4.22, 0.31, 6.33], [0.75, 6.84, 9.41], [5.96, 2.89, 5.1], [0.91, 1.57, 8.31], [2.33, 0.62, 0.4], [8.1, 9.29, 4.65], [5.76, 0.8, 10.51], [0.79, 10.42, 5.0], [7.63, 8.97, 0.47]], "W": [[8.92, 4.08, 2.58], [4.94, 7.32, 3.79], [0.04, 8.69, 1.81], [2.58, 6.25, 1.57], [1.54, 4.44, 5.94]], "Zn": [[1.61, 9.5, 7.78], [7.88, 1.25, 7.52], [9.02, 1.58, 10.3], [8.47, 1.23, 4.36], [3.89, 8.91, 9.34], [8.43, 6.82, 8.72], [10.58, 1.16, 2.17]]}}, "density": {"method": "The volume that VASP's r²SCAN+rVV10 gave after the learned potential's quench.", "known_error": "It was 4% from the measured density (root mean square) in 45 oxide glasses and dense films.", "g_per_cm3": 6.54}, "thermal_conductivity": {"method": "Calculated by the harmonic theory of Allen and Feldman, in r²SCAN+rVV10 without spin, by our plane-wave PAW DFT code. That relaxed the cell's atoms again at its volume, to 0.003 eV/Å, and found its force constants by perturbation theory, at 500 eV and Γ. They were interpolated to 4×4×4 wavevectors, with the long-ranged forces of the Born charges. A mode's diffusivity sums its couplings to the others by the heat flux, and we gave that sum's delta function a Gaussian's standard deviation of 1.1 meV, which is four spacings of the lower half of the modes. The modes have Bose–Einstein statistics, and the structure is frozen at every temperature. Anharmonicity, the long free paths of sound waves, any electrons' heat and a film's interfaces are left out.", "known_error": "It usually reads low, and it failed its check on films. For about 55 bulk oxide glasses at room temperature, it gave a median 0.8 of the measured value, and 0.65 to 1.1 for eight in ten. About a quarter of those were measured as diffusivities, which we multiplied by our own heat capacities. For 19 oxide and nitride films the median was 0.8 too, but that range was 0.5 to 1.6, and it predicted the changes between one laboratory's films no better than assuming none. In–Zn and In–Ga–Zn oxides read 0.45 to 0.75, and no oxide of Hf or Zr could be checked. Other temperatures are nearly unchecked, and the cold values can be much lower still, as Si₃N₄'s was at 100 K.", "at_300_k_w_per_m_k": 0.756, "along_x_y_and_z_at_300_k_w_per_m_k": [0.742, 0.789, 0.736], "by_temperature_w_per_m_k": {"100 K": 0.42, "150 K": 0.556, "200 K": 0.647, "250 K": 0.711, "300 K": 0.756, "400 K": 0.812, "500 K": 0.844, "600 K": 0.863}}, "dielectric_response": {"method": "Perturbation theory in r²SCAN+rVV10 by our DFT code, on a shifted 2×2×2 mesh, with the ions' part from the harmonic modes at Γ. One soft mode can dominate that part in a cell.", "known_error": "These weren't themselves checked against measurements. In 356 oxide cells both constants were a median 2% above those of a method in VASP, whose static constant erred by about 25% against measured oxides. That one was 1.6 to 1.8 times too high for five of nine films with much La or Zr, and only 0.4 to 0.6 of the four highest measured constants, those of Nb₂O₅, SrTa₂O₆, LaLuO₃ and a bismuth borate.", "electronic_dielectric_constant": 4.26, "static_dielectric_constant": 15.4, "mean_born_charges_e": {"O": -2.09, "Sn": 4.27, "W": 5.7, "Zn": 2.21}}, "run_times": ["r²SCAN+rVV10 relaxation, perturbation theory with a field and Allen–Feldman sums in our DFT code (100 atoms): 589 s on 16 vCPUs (AMD EPYC)."]}